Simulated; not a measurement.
{"formula": "Zr6Ni16Al7", "space_group": "Fm-3m", "property": "electric field gradients and quadrupole couplings", "method": {"name": "r²SCAN", "program": "our DFT code", "known_error": "In our tests on 74 crystals, 83 quadrupole couplings of various elements lay typically 10% from the measured ones, and within 25% four times in five, though small ones can be far off."}, "notes": ["The gradients are for atoms at rest. Vzz is the tensor's principal value of largest size. A coupling is the size of eQVzz/h, for the isotope's tabulated quadrupole moment Q (Stone, IAEA, INDC(NDS)-0833, 2021). A site's number counts its element's sites in the structure's order."], "caution": "Some of these results are doubtful; see the notes after them.", "values": {"sites": {"Zr": {"Vzz_1e21_V_per_m2": 5.97, "asymmetry": 0.0, "isotope": "91Zr", "quadrupole_coupling_size_MHz": 25.4, "highest_NQR_line_MHz": 7.63}, "Ni1": {"Vzz_1e21_V_per_m2": 0.19, "asymmetry": 0.0, "isotope": "61Ni", "quadrupole_coupling_size_MHz": 0.746, "highest_NQR_line_MHz": 0.373}, "Ni2": {"Vzz_1e21_V_per_m2": 1.38, "asymmetry": 0.0, "isotope": "61Ni", "quadrupole_coupling_size_MHz": 5.4, "highest_NQR_line_MHz": 2.7}, "Al1": {"Vzz_1e21_V_per_m2": 0.0}, "Al2": {"Vzz_1e21_V_per_m2": -1.26, "asymmetry": 0.46, "Vzz_axis": "along ⟨100⟩", "isotope": "27Al", "quadrupole_coupling_size_MHz": 4.48, "highest_NQR_line_MHz": 1.29}}}, "structure": {"cell": {"a": 11.611}, "sites": [["Zr", "24e", 0.2918, 0, 0], ["Ni", "32f", 0.1209, 0.1209, 0.1209], ["Ni", "32f", 0.3303, 0.3303, 0.3303], ["Al", "4a", 0, 0, 0], ["Al", "24d", 0, 0.25, 0.25]], "relaxed_in": "r²SCAN", "starting_structure": "a calculated one from the Alexandria database"}, "ground_state": {"method": "r²SCAN", "program": "our DFT code", "energy_above_hull_meV_per_atom": 0, "magnetic_order": "none"}, "notes_on_the_results": {"notes": ["By Löwdin's projections, Al2's p orbital along the axis of Vzz holds 0.92 electrons, and the two across it 0.91 each on average. These counts move charge from anions to cations, so they compare only between sites with like neighbours, and to about 0.03 electron. In our tests an imbalance of under 0.2 electron followed the gradient poorly.", "The gradient at Ni1 and Ni2 is less sure than the known error says. In our repeats of gradients over 0.3 × 10²¹ V/m² that passed our other checks, our DFT code's and VASP's sizes differed by over a quarter at 17 of 48 sites of Ni and 12 of 44 of Ir, against 4% of all others.", "At Zr, Ni1 and Ni2, a coarser mesh of k-points may change the gradient by up to a quarter, or by 0.04 × 10²¹ V/m² where it is small."]}, "run_times": {"this_property": ["Our DFT code, r²SCAN single point with electric field gradients (29 atoms, 7×7×7 k-mesh): 12 s on 16 vCPUs (Intel Xeon).", "Our DFT code, r²SCAN single point with electric field gradients (29 atoms, 5×5×5 k-mesh): 35 s on 4 vCPUs (Intel Xeon).", "Our DFT code, r²SCAN single point (29 atoms, 6×6×6 k-mesh): 79 s on 4 vCPUs (Intel Xeon).", "Together these used 11 vCPU-minutes."]}}